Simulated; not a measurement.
{"formula": "RbLiNpBr6", "space_group": "P-31c", "property": "relaxed structure and formation energy", "method": {"name": "r²SCAN+U (U = 1 eV on Np)", "program": "dft", "known_error": "On 18 oxides and halides of Np and Pu in our tests, each left out of the fit of its elements' energies, it missed measured formation enthalpies by 0.04 eV per atom on average, but, partly against estimated enthalpies, it put some halides 0.05 to 0.27 too low."}, "notes": ["A learned potential took the relaxation's first steps, and DFT finished it. No distortion of lower symmetry was looked for, except any that an order of spins or orbitals brings, so the crystal may be unstable against one.", "The values with spin–orbit coupling rest on a further run, with no atom moved and the spins started along c. All the others leave it out.", "The hull is built from a list of measured and predicted phases of these elements, in the same method. Most of those were relaxed by a learned potential and then loosely by DFT, which in a few left the potential's cell as it was.", "The energies of the metals with a U, and of O₂, F₂ and Cl₂, each have a shift that is fitted to measured formation enthalpies.", "In our tests on halides, partly against estimated enthalpies, the method favoured trivalent Np too much, by up to 0.25 eV per atom, which bears on the energy above the hull.", "The formation energy is relative to bcc Rb, bcc Li, Np's fitted energy and solid Br₂.", "Our list of phases has no other structure of this formula, so none was compared.", "The moments on neptunium are the spins alone, without the orbital moment, which opposes the spin and is usually as large or larger. The real moments on neptunium, and their order, may be quite different, or they may vanish.", "Neptunium has no stable isotope, so this crystal is radioactive.", "The formation energy isn't corrected for spin–orbit coupling.", "In our tests on NpO₂ and PuO₂, the gap in r²SCAN+U was 0.9 to 1.4 eV too narrow (against the measured gaps in McCleskey et al., J. Appl. Phys. 113, 013515, 2013).", "With spin–orbit coupling a gap in r²SCAN+U is usually too narrow, so it needn't be nearer the real one than the gap without.", "r²SCAN+U can choose the wrong magnetic order, or give one to a crystal that really has none."], "caution": "Some of these results are doubtful; see the notes after them.", "structure": {"cell": {"a": 7.128, "c": 15.408}, "sites": [["Rb", "2b", 0, 0, 0], ["Li", "2c", "1/3", "2/3", 0.25], ["Np", "2d", "2/3", "1/3", 0.25], ["Br", "12i", -0.0007, 0.3638, 0.647]], "relaxed_in": "r²SCAN+U (U = 1 eV on Np)", "before_relaxation": {"source": "a calculated one from the Alexandria database", "space_group": "P-31c", "cell": {"a": 7.212, "c": 15.471}, "sites": [["Rb", "2b", 0, 0, 0], ["Li", "2c", "1/3", "2/3", 0.25], ["Np", "2d", "2/3", "1/3", 0.25], ["Br", "12i", 0.0011, 0.3698, 0.6469]]}}, "values": {"formation_energy_eV_per_atom": -1.763, "energy_above_hull_meV_per_atom": 16, "band_gap_eV": 2.15, "gap_is_direct": false, "least_direct_gap_eV": 2.16, "density_g_per_cm3": 3.96, "volume_Å3_per_atom": 37.67, "magnetic_order": "ferromagnetic", "kind_of_order_is_decided_in_this_method": false, "net_moment_μB_per_formula_unit": 3.0, "band_gap_with_spin_orbit_eV": 1.96, "dimensions_of_bonding": 3, "is_polar": false, "nearest_neighbours_Å": {"Li–Br": 2.77, "Np–Br": 2.78, "Rb–Br": 3.45}, "neighbours": {"Rb": "6 Br at 3.45 Å [RbBr₆ octahedron, angles 81 to 99°]", "Li": "6 Br at 2.77 Å [LiBr₆ octahedron, angles 84 to 95°]", "Np": "6 Br at 2.78 Å [NpBr₆ octahedron, angles 84 to 95°]", "Br": "1 Li at 2.77 Å, 1 Np at 2.78 Å and 1 Rb at 3.45 Å"}, "lowest_mixture_of_other_formulas": [{"formula": "Rb2NpBr6", "space_group": "P4/mnc", "share_of_atoms": 0.5, "formation_energy_eV_per_atom": -1.866, "structure_is_by_analogy": true}, {"formula": "Li2NpBr6", "space_group": "P-31c", "share_of_atoms": 0.5, "formation_energy_eV_per_atom": -1.693, "structure_is_by_analogy": true}], "energy_above_that_mixture_meV_per_atom": 16}, "notes_on_the_results": {"notes": ["Through its 6 Br, Li shares edges with 3 Np. Through its 6 Br, Np shares edges with 3 Li. That count leaves out Rb.", "The magnetic order is undecided, since the lowest states are too close to rank with confidence. The spins lie 7.1 Å or more apart and hardly couple, so they would be paramagnetic at all but the lowest temperatures.", "Occupations of the f shells' natural orbitals, out of 1 for each spin, with U = 1 eV on Np: Np, majority 1.00 × 3, 0.16 × 3, 0.00 and minority 0.09 × 3, 0.03 × 2, 0.02, 0.00. These 5f orbitals are found without spin–orbit coupling, which would mix them, so the real states are combinations of them.", "The electrons with a U may settle in several states, and this is the lowest that a search found in this cell.", "The band gap is indirect, from Γ to M. Both edges of the gap belong to the majority spin. The least direct gap within one spin lies at Γ."]}, "run_times": {"relaxation_and_ground_state": ["The learned potential PET-OMat, first guess at the structure, which DFT may not use (18 atoms): 8 s on 4 vCPUs (Intel Xeon).", "r²SCAN+U single point, 7 runs (18 atoms): from 45 s (32 k-points, light settings) to 1.8 min (32 k-points, spin-polarised) on 4 vCPUs (Intel Xeon), summing to 8.3 min.", "r²SCAN+U single point, 4 runs (36 atoms, 16 k-points, spin-polarised, light settings): 26 to 88 s each on 16 vCPUs (Intel Xeon), summing to 3.7 min.", "r²SCAN+U search for the lowest filling of the orbitals, 2 runs (18 atoms, 4 k-points, spin-polarised, light settings): 30 to 41 s each on 4 vCPUs (Intel Xeon).", "r²SCAN+U relaxation, 3 runs (18 atoms, spin-polarised): from 81 s (75 k-points, 2 steps) to 3.9 min (32 k-points, 9 steps) on 16 vCPUs (Intel Xeon), summing to 7.5 min.", "r²SCAN+U single point with band energies, 3 runs (18 atoms, spin-polarised): from 25 s (75 k-points, bands at 30 k-points) to 52 s (75 k-points, bands at 9 k-points) on 16 vCPUs, summing to 1.7 min.", "r²SCAN+U+SOC single point with band energies, 2 runs (18 atoms, 12 k-points): 60 s (bands at 9 k-points) and 6.2 min (with a search for the band edges over many further k-points) on 16 vCPUs (AMD EPYC).", "Together these used 6.0 vCPU-hours."]}}